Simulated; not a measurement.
{"formula": "LiSO3F", "space_group": "C2/m", "property": "lattice thermal conductivity", "of": {"temperature_K": 600}, "method": {"name": "the phonons' Boltzmann equation with three-phonon, four-phonon and isotope scattering, and wave-like tunnelling between branches, on forces from r²SCAN+rVV10", "program": "The DFT code, phono3py 4.13 and FourPhonon 1.3, with our own scripts for the force constants", "known_error": "In our tests near 300 K, some in PBEsol, crystals that were too anharmonic for this method or had imaginary modes came out at 0.3 to 4 times the measured value."}, "notes": ["An element's sites are numbered in the order in which the structure lists them.", "Wavevectors q are in the reciprocal axes of the conventional cell.", "The remaining notes are on the crystal's structure and ground state.", "The gap in r²SCAN+rVV10 is typically 20 to 30% too narrow, by our tests."], "caution": "Some of these results are doubtful; see the notes after them.", "values": {"conductivity_W_per_m_K": null}, "structure": {"cell": {"a": 8.436, "b": 7.458, "c": 4.649, "beta": 92.42}, "sites": [["Li", "4g", 0, 0.1929, 0], ["S", "4i", 0.2915, 0, 0.2948], ["O", "4i", 0.1248, 0, 0.1994], ["O", "8j", 0.1267, 0.3361, 0.7642], ["F", "4i", 0.2839, 0, 0.6321]], "relaxed_in": "r²SCAN+rVV10", "starting_structure": "a measured one from the Crystallography Open Database"}, "ground_state": {"method": "r²SCAN+rVV10", "program": "dft", "energy_above_hull_meV_per_atom": 0, "magnetic_order": "none"}, "notes_on_the_results": {"notes": ["The conductivity isn't settled, since the calculation gives its phonons a mean width of 39.1% of their frequencies, counting none as over 100%, which is too wide for the method, whose limit is 8%. That width may be the method's error, since the crystal has stiff bonds, with phonons up to 1410 cm⁻¹, and where such bonds swing, as in a molecular ion, this method can overstate four-phonon scattering. Without four-phonon scattering, whose calculated rates are unsure once they are so high, the mean width would be 7.5%. The fitted force constants give no imaginary phonon.", "Much of the heat would pass by tunnelling between modes, which this method overestimates in a crystal of weakly bound layers, chains or molecules. The solution itself came to 1.59 W/(m K), as a mean over directions. That and the figures below may be far off, and count as no values. In our tests, crystals that were too anharmonic mostly came out at 0.4 to 0.9 times their measured conductivities, but CuI at 4 times. The force constants were fitted to the forces in 118 randomly displaced supercells, with Born charges found by perturbation theory with r²SCAN.", "By direction, the solution came to 1.75 W/(m K) along a, 2.02 along b and 1.00 along c. The lowest isn't settled, since much of it is tunnelling between modes, which this method overestimates across weakly bound layers or chains.", "The heat capacity is 2.91 MJ/(m³ K). In displacements as large as classical thermal motion's, the cubic forces are 19% of the harmonic ones. The strongest bonds set that figure, which says little of a loosely held atom. Over all the modes, most of which carry little heat, the phonons' widths are on average 39.1% of their frequencies, and would be 7.5% without four-phonon scattering. Four-phonon collisions make 60% of the scattering of those that carry the heat.", "Half of the heat is carried by phonons below 70 cm⁻¹, and nine tenths below 781, in a spectrum that reaches 1410 and whose widest gap runs from 841 to 1098. Half is carried by free paths of over 0.33 nm, in modes that hold 3.0% of the heat capacity. Half is carried by phonons that are faster than 2.0 km/s, and half by those that live longer than 0.20 ps. These medians follow whichever modes still carry the heat, so more scattering can raise them.", "By frequency, in steps of 100 cm⁻¹ from zero, the shares of the heat are 56, 6, 0, 11, 12, 3, 2, 4 and 4%, with 3% above 900. By branch, counted from the lowest at each wavevector, the first 6 carry 21, 20, 8, 5, 2 and 1%, and the other 30 together 43%.", "These are the 8 modes with the largest shares of the heat on this mesh of 770 wavevectors, each with its number of equivalent wavevectors, its frequency, speed and lifetime, and their joint share: branch 1 at q = (1/5, 1/7, −1/11), ×4, 13 cm⁻¹, 2.5 km/s, 2.6 ps, 2.3%; branch 2 at q = (0, 1/7, 0), ×2, 13 cm⁻¹, 2.2 km/s, 5.9 ps, 2.2%; branch 2 at q = (1/5, 1/7, 0), ×4, 31 cm⁻¹, 3.2 km/s, 1.0 ps, 1.6%; branch 2 at q = (1/5, 0, −1/11), ×2, 23 cm⁻¹, 4.0 km/s, 1.2 ps, 1.6%; branch 3 at q = (0, 0, 1/11), ×2, 23 cm⁻¹, 3.4 km/s, 1.6 ps, 1.5%; branch 1 at q = (0, 1/7, 0), ×2, 11 cm⁻¹, 1.6 km/s, 6.6 ps, 1.4%; branch 2 at q = (1/5, 0, 0), ×2, 16 cm⁻¹, 2.6 km/s, 1.8 ps, 1.2%; branch 1 at q = (1/5, 1/7, −2/11), ×4, 16 cm⁻¹, 2.5 km/s, 1.5 ps, 1.1%. The modes nearest Γ also stand for the longer waves that the mesh misses, so their shares, and those of the lowest frequencies, depend on the mesh. The four-phonon rates are sampled at random, so the lifetime and share of a mode that is scattered mostly that way can be far off.", "It would be 42% higher without four-phonon scattering, the same with one isotope of each element, and the same by relaxation times, which treat every collision as resisting the flow. Tunnelling between modes gives 90% of it, or 1.4 W/(m K), which is left out of the shares of the heat above. In grains of 100 nm, whose walls scatter every phonon, it is 1.59 W/(m K), or 100% as much. That includes 1.4 W/(m K) of tunnelling, which was calculated again with the walls' scattering added to the modes' widths. Of the heat in those grains, tunnelling aside, half is carried below 72 cm⁻¹ and nine tenths below 783, and the lowest three branches carry 47%. Tunnelling isn't calculated again for the mean values without four-phonon scattering and with one isotope of each element, but is held at 1.4 W/(m K).", "By the fitted force constants, the lowest optical mode at Γ is 22 cm⁻¹, with 72% of its kinetic energy on O (72% on O2) and 24% on F; and the lowest mode of the waves that double the cell, at q = (1, 0, 1/2), is 25 cm⁻¹, with 63% of its kinetic energy on O (61% on O2) and 33% on F. Under 40 cm⁻¹ the fit can be off by tens of cm⁻¹, and can hide a weak instability. A mode can be low because its atoms are heavy, so these shares needn't show which atom is held most loosely.", "At 600 K its phonons are strongly damped. Heat then also shifts their frequencies, which is left out, and can change the value by a third or more. The widths and the four-phonon share may be too high, and the conductivity too low, since the crystal has stiff bonds, with phonons up to 1410 cm⁻¹, and where such bonds swing, as in a molecular ion, this method can overstate four-phonon scattering.", "In its harmonic spectrum, by frozen waves, a mode at Γ or on the zone's boundary is too soft, beside the calculation's noise, to be sure of its frequency or that it's real.", "The remaining notes are on the crystal's structure and ground state.", "Its volume ends 10% smaller and its cell's c ends 7% shorter than in the measured structure from which it began. The calculation leaves out thermal and zero-point expansion."]}, "run_times": {"this_property": ["Drawing of randomly displaced supercells: 2 s on 4 vCPUs (AMD EPYC).", "r²SCAN+rVV10 single point, 98 runs: from 5 s (36 atoms, 12 k-points) to 10 s (60 atoms, 6 k-points) on 16 vCPUs (AMD EPYC), summing to 13 min.", "r²SCAN+rVV10 single point, 24 runs: from 11 s (36 atoms, 2×2×2 k-mesh) to 16 s (48 atoms, 6 k-points) on 4 vCPUs (AMD EPYC), summing to 5.2 min.", "r²SCAN DFPT permittivity and Born charges with their ground state (12 atoms, 64 k-points, further k-points of its own for the field's response): 10 s on 16 vCPUs (AMD EPYC).", "phono3py and FourPhonon, phonon Boltzmann transport with three-phonon scattering and randomly sampled four-phonon processes, after a fit of force constants to given forces (12 atoms, 770 three-phonon q-points): 8.4 min on 16 vCPUs (AMD EPYC).", "Together these used 6.1 vCPU-hours."]}}